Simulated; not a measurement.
{"formula": "La2Cu4GaSi3", "space_group": "P-4m2", "property": "electric field gradients and quadrupole couplings", "method": {"name": "r²SCAN", "program": "dft", "known_error": "In our tests on 74 crystals, 83 quadrupole couplings of various elements lay typically 10% from the measured ones, and within 25% four times in five, though small ones can be far off."}, "notes": ["The gradients are for atoms at rest. Vzz is the tensor's principal value of largest size. A coupling is the size of eQVzz/h, for the isotope's tabulated quadrupole moment Q (Stone, IAEA, INDC(NDS)-0833, 2021). A site's number counts its element's sites in the structure's order."], "caution": "Some of these results are doubtful; see the notes after them.", "structure": {"cell": {"a": 4.159, "c": 9.995}, "sites": [["La", "2g", 0, 0.5, 0.2447], ["Cu", "1a", 0, 0, 0], ["Cu", "1b", 0.5, 0.5, 0], ["Cu", "2g", 0, 0.5, 0.6316], ["Ga", "1c", 0.5, 0.5, 0.5], ["Si", "1d", 0, 0, 0.5], ["Si", "2g", 0, 0.5, 0.8738]], "relaxed_in": "r²SCAN", "starting_structure": "a calculated one from the Alexandria database"}, "values": {"sites": {"La": {"Vzz_1e21_V_per_m2": 6.1, "asymmetry": 0.47, "isotope": "139La", "quadrupole_coupling_size_MHz": 30.4, "highest_NQR_line_MHz": 6.36}, "Cu1": {"Vzz_1e21_V_per_m2": -1.35, "asymmetry": 0.0, "Vzz_axis": "along c", "isotope": "63Cu", "quadrupole_coupling_size_MHz": 7.21, "highest_NQR_line_MHz": 3.6}, "Cu2": {"Vzz_1e21_V_per_m2": -1.25, "asymmetry": 0.0, "Vzz_axis": "along c", "isotope": "63Cu", "quadrupole_coupling_size_MHz": 6.67, "highest_NQR_line_MHz": 3.33}, "Cu3": {"Vzz_1e21_V_per_m2": -0.57, "asymmetry": 0.5, "Vzz_axis": "along c (towards a neighbouring Si)", "isotope": "63Cu", "quadrupole_coupling_size_MHz": 3.03, "highest_NQR_line_MHz": 1.58}, "Ga": {"Vzz_1e21_V_per_m2": -8.77, "asymmetry": 0.0, "isotope": "69Ga", "quadrupole_coupling_size_MHz": 36.3, "highest_NQR_line_MHz": 18.1}, "Si1": {"Vzz_1e21_V_per_m2": -4.35, "asymmetry": 0.0}, "Si2": {"Vzz_1e21_V_per_m2": 0.99, "asymmetry": 0.06}}}, "ground_state": {"method": "r²SCAN", "program": "dft", "energy_above_hull_meV_per_atom": 26, "magnetic_order": "none"}, "notes_on_the_results": {"notes": ["At Cu3, a coarser mesh of k-points changes the gradient by 14%.", "By Löwdin's projections, Cu1's d orbitals hold 9.67 electrons, and dxy + dx²−y² − (dxz + dyz)/2 − dz² is +0.02, with z along the axis of Vzz; Cu2's d orbitals hold 9.67 electrons, and dxy + dx²−y² − (dxz + dyz)/2 − dz² is +0.01, with z along the axis of Vzz; Cu3's d orbitals hold 9.66 electrons, and dxy + dx²−y² − (dxz + dyz)/2 − dz² is 0.00, with z along the axis of Vzz. These counts move charge from anions to cations, so they compare only between sites with like neighbours, and to about 0.03 electron. A positive imbalance makes Vzz more positive, but uneven p orbitals, which aren't counted, often outweigh it.", "At La, Ga, Si1 and Si2, a coarser mesh of k-points may change the gradient by up to a quarter, or by 0.04 × 10²¹ V/m² where it is small."]}, "run_times": {"this_property": ["r²SCAN single point with electric field gradients, 2 runs (10 atoms): 26 s (1,152 k-points) and 31 s (2,352 k-points) on 16 vCPUs (AMD EPYC).", "r²SCAN single point (10 atoms, 576 k-points): 53 s on 4 vCPUs (AMD EPYC).", "Together these used 19 vCPU-minutes."]}}